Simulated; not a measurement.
{"formula": "ScFe6Si6", "space_group": "P6/mmm", "property": "electric field gradients and quadrupole couplings", "method": {"name": "r²SCAN", "program": "dft", "known_error": "In our tests on 74 crystals, none a known magnet or with a U, 83 quadrupole couplings lay typically 10% from the measured ones, but small ones can be far off, and in four salts with nearly degenerate d orbitals Fe's Mössbauer splittings were mostly 1.6 to 3 times too large."}, "notes": ["The gradients are for atoms at rest. Vzz is the tensor's principal value of largest size. A coupling is the size of eQVzz/h, for the isotope's tabulated quadrupole moment Q (Stone, IAEA, INDC(NDS)-0833, 2021). A site's number counts its element's sites in the structure's order.", "The gradients are those of the magnetic state, whose order, uneven filling of the orbitals or slight distortion can give a site a gradient or an asymmetry that the structure's symmetry forbids. Where it makes a site's atoms differ, the largest is given. An NQR line leaves out the hyperfine field of that order, which would split it.", "The remaining notes are on the crystal's structure and ground state.", "r²SCAN puts the magnetic metals Cr, Fe and Co too low in energy beside many of their compounds, so one that has been made can seem unstable, most of all where that element is among its competing phases.", "r²SCAN can give a metal moments that are too large, or that the real one lacks, and can choose the wrong order."], "caution": "Some of these results are doubtful; see the notes after them.", "values": {"sites": {"Sc": {"Vzz_1e21_V_per_m2": -0.09, "asymmetry": 0.0, "Vzz_axis": "along c (towards a neighbouring Si)", "isotope": "45Sc", "quadrupole_coupling_size_MHz": 0.502, "highest_NQR_line_MHz": 0.108}, "Fe": {"Vzz_1e21_V_per_m2": -4.42, "asymmetry": 0.49}, "Si1": {"Vzz_1e21_V_per_m2": -4.49, "asymmetry": 0.0}, "Si2": {"Vzz_1e21_V_per_m2": -6.29, "asymmetry": 0.0}, "Si3": {"Vzz_1e21_V_per_m2": -3.31, "asymmetry": 0.0}}}, "structure": {"cell": {"a": 4.897, "c": 7.835}, "sites": [["Sc", "1a", 0, 0, 0], ["Fe", "6i", 0.5, 0, 0.2497], ["Si", "2c", "1/3", "2/3", 0], ["Si", "2d", "1/3", "2/3", 0.5], ["Si", "2e", 0, 0, 0.3478]], "relaxed_in": "r²SCAN", "starting_structure": "a guess, made by putting other elements into another crystal's structure, and relaxing or resizing it with learned potentials"}, "ground_state": {"method": "r²SCAN", "program": "dft", "energy_above_hull_meV_per_atom": 5, "magnetic_order": "antiferromagnetic"}, "notes_on_the_results": {"notes": ["At Sc, a coarser mesh of k-points changes the gradient by 10%.", "At Fe, Si1, Si2 and Si3, a coarser mesh of k-points may change the gradient by up to a quarter, or by 0.04 × 10²¹ V/m² where it is small."]}, "run_times": {"this_property": ["r²SCAN single point with electric field gradients, 2 runs (13 atoms, spin-polarised): 33 s (700 k-points) and 64 s (1,352 k-points) on 16 vCPUs (Intel Xeon)."]}}